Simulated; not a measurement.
{"material": "amorphous C₆₄Si₁₇H₁₄N₅ at 2.744 g/cm³", "nominal_atomic_percent": {"C": 64.0, "H": 14.0, "N": 5.0, "Si": 17.0}, "how_its_cells_were_made": "Learned potentials (NEPs) cooled 6 melts of about 112 atoms (starting temperature 4000 K) at 8.8 to 35 K/ps, at the stated density. Of several coolings of each, the amorphous one of lowest energy was annealed by the learned potential PET-MAD. The amorphous ones were 3 from NEP89. VASP, in r²SCAN+rVV10 without spin, then relaxed each glass's atoms at 0 K. Springs hindered gas molecules from forming while it was hot. The density is an input. So fast a quench leaves far more dangling bonds than a real film has, and the composition may really crystallise or unmix.", "cell": "Number 2 of 3. One cell's values scatter about the glass's.", "atoms_in_the_cell": {"C": 72, "H": 16, "N": 6, "Si": 19}, "structure": {"method": "A learned potential's quench, last relaxed in r²SCAN+rVV10 by our DFT code.", "cubic_cell_side_angstrom": 9.679, "positions_angstrom": {"C": [[4.51, 7.05, 6.04], [6.01, 9.15, 9.32], [0.91, 2.38, 0.42], [9.31, 8.98, 5.92], [1.4, 0.41, 4.3], [3.95, 7.5, 0.13], [3.32, 1.57, 5.28], [3.19, 0.35, 0.68], [9.58, 0.27, 4.72], [2.98, 5.24, 6.29], [4.86, 0.92, 3.25], [5.86, 1.87, 0.94], [5.33, 6.77, 1.86], [1.91, 0.22, 2.86], [6.14, 7.09, 0.84], [6.36, 1.64, 8.22], [5.43, 8.01, 6.8], [0.31, 5.17, 8.96], [3.98, 7.44, 1.71], [6.75, 4.57, 6.99], [6.06, 2.02, 5.83], [4.38, 0.6, 4.67], [1.75, 4.57, 8.4], [1.9, 1.79, 4.75], [1.92, 4.7, 6.96], [5.73, 7.13, 8.09], [8.57, 0.01, 3.63], [0.14, 7.5, 5.77], [6.79, 2.14, 7.05], [6.59, 7.0, 4.8], [6.71, 8.07, 5.82], [5.51, 0.6, 5.71], [0.89, 4.1, 6.0], [6.63, 2.31, 9.44], [8.39, 6.4, 3.08], [0.89, 2.37, 5.82], [9.26, 1.74, 5.17], [1.24, 4.84, 4.68], [2.22, 5.04, 1.11], [8.54, 6.54, 1.67], [7.51, 6.9, 0.77], [7.19, 0.08, 3.93], [6.22, 4.44, 2.18], [3.42, 5.55, 3.8], [6.73, 9.5, 5.27], [3.89, 2.89, 5.43], [7.57, 5.5, 7.75], [8.11, 7.37, 9.12], [8.01, 0.4, 1.32], [5.5, 4.51, 6.39], [5.12, 3.22, 5.84], [5.23, 6.66, 4.86], [8.91, 9.52, 2.31], [7.85, 3.03, 9.6], [5.87, 5.79, 2.88], [4.38, 5.61, 6.72], [8.76, 4.85, 8.27], [7.79, 9.01, 6.23], [5.49, 0.45, 8.32], [4.8, 5.84, 3.9], [3.62, 6.22, 9.1], [7.58, 3.33, 7.04], [8.48, 3.44, 8.21], [2.65, 5.3, 9.38], [2.63, 5.35, 4.9], [6.27, 0.56, 3.0], [7.09, 6.46, 3.63], [7.18, 6.73, 8.15], [6.74, 0.94, 1.76], [4.96, 9.57, 6.99], [5.43, 7.79, 9.4], [4.72, 5.94, 8.13]], "H": [[5.77, 4.53, 1.17], [5.23, 5.1, 8.61], [8.39, 4.07, 4.32], [7.57, 9.41, 7.21], [9.36, 2.85, 7.98], [1.19, 7.45, 6.07], [3.96, 9.26, 4.69], [9.57, 4.34, 6.35], [6.72, 2.18, 4.96], [8.45, 1.67, 5.89], [3.51, 7.44, 5.88], [5.8, 9.5, 0.65], [8.19, 3.37, 6.14], [3.18, 3.65, 5.3], [1.93, 9.33, 4.9], [9.29, 6.91, 6.53]], "N": [[1.29, 7.23, 3.06], [1.19, 1.76, 7.1], [2.11, 9.18, 7.77], [3.43, 2.11, 8.3], [9.06, 0.42, 8.62], [1.14, 8.04, 0.49]], "Si": [[0.53, 0.15, 7.4], [2.6, 6.36, 2.38], [2.54, 8.67, 9.36], [2.12, 1.57, 1.53], [0.22, 6.45, 4.17], [4.37, 1.33, 9.5], [0.53, 4.19, 0.95], [3.67, 9.38, 2.3], [3.19, 0.78, 7.08], [0.03, 6.77, 0.15], [8.0, 3.95, 1.66], [1.84, 2.69, 8.5], [1.43, 3.28, 3.6], [3.06, 3.63, 2.09], [0.85, 8.6, 2.11], [8.85, 2.84, 3.61], [5.14, 2.85, 2.42], [9.01, 1.59, 0.19], [7.86, 9.11, 9.37]]}}, "density": {"method": "It's an input.", "g_per_cm3": 2.74}, "pressure": {"method": "The static pressure at that density, in r²SCAN+rVV10 by our DFT code.", "known_error": "It was within 1.5 GPa of VASP's in 19 films. It depends on the quench, and isn't a prediction of a deposited film's stress.", "gpa": 8.8}, "thermal_conductivity": {"method": "Calculated by the harmonic theory of Allen and Feldman, in r²SCAN+rVV10 without spin, by our plane-wave PAW DFT code. That relaxed the cell's atoms again at its volume, to 0.003 eV/Å, and found its force constants by perturbation theory, at 500 eV and the k-point (¼, ¼, ¼). They were interpolated to 4×4×4 wavevectors. The long-ranged forces of the Born charges are left out in this cell, where the filled and empty levels at that k-point, which may be a defect's, lie within 0.5 eV, and the levels there are smeared by 0.05 eV. A mode's diffusivity sums its couplings to the others by the heat flux, and we gave that sum's delta function a Gaussian's standard deviation of 2.3 meV, which is four spacings of the lower half of the modes. The modes have Bose–Einstein statistics, and the structure is frozen at every temperature. Anharmonicity, the long free paths of sound waves, any electrons' heat and a film's interfaces are left out.", "known_error": "It failed its check, and can read far too low. For 17 films of silicon nitride, silicon and carbon at room temperature, it gave a median 0.7 of the measured value, and 0.4 to 1.0 for eight in ten. It told them apart no better than one constant does. Hydrogenated silicon came out at a third of the measured value, and a bulk diamond-like carbon at under a tenth. Three carbon films read 0.8 to 1.5 at room temperature, and 0.4 to 0.9 at 100 K.", "cautions": ["Some of these results are doubtful; see the notes after them."], "at_300_k_w_per_m_k": 1.27, "along_x_y_and_z_at_300_k_w_per_m_k": [1.47, 1.11, 1.22], "by_temperature_w_per_m_k": {"100 K": 0.42, "150 K": 0.704, "200 K": 0.939, "250 K": 1.12, "300 K": 1.27, "400 K": 1.47, "500 K": 1.59, "600 K": 1.67}, "notes_on_the_results": {"cautions": ["In this cell, halving or doubling the Gaussian changes the value at 100 K by 25%."]}}, "notes_on_the_results": {"remarks": ["3 of the 6 melts ended with crystallites or stacked layers, and are left out."]}, "run_times": ["r²SCAN+rVV10 relaxation, perturbation theory and Allen–Feldman sums in our DFT code (113 atoms): 446 s on 16 vCPUs (AMD EPYC)."]}